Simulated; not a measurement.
{"formula": "BaNi2(AsO4)2", "space_group": "R-3", "property": "altermagnetism and spin splitting", "method": {"name": "r²SCAN+U (U = 2.4 eV on Ni)", "program": "dft", "known_error": "Its classing of a given order agreed with a second analysis for all 137 antiferromagnets in our tests, so it is as sure as the calculated order and structure."}, "notes": ["The remaining notes are on the crystal's structure and ground state.", "In our tests on oxides of divalent Mn or Ni, the gap in r²SCAN with a U was mostly too narrow, by up to 1.8 eV.", "r²SCAN+U can choose the wrong magnetic order, or give one to a crystal that really has none."], "structure": {"cell": {"a": 4.961, "c": 23.681}, "sites": [["Ba", "3a", 0, 0, 0], ["Ni", "6c", 0, 0, 0.1688], ["As", "6c", 0, 0, 0.4268], ["O", "6c", 0, 0, 0.3566], ["O", "18f", 0.0099, 0.3341, 0.1157]], "relaxed_in": "r²SCAN+U (U = 2.4 eV on Ni)", "starting_structure": "a measured one from the Crystallography Open Database"}, "values": {"is_altermagnet": false, "largest_spin_moment_within_a_sphere_μB": 1.71}, "measured": ["Measured: ordered moment 2 μB (for Ni, 4.2 K, neutron diffraction)."], "ground_state": {"method": "r²SCAN+U", "program": "dft", "energy_above_hull_meV_per_atom": 0, "magnetic_order": "antiferromagnetic"}, "notes_on_the_results": {"notes": ["In the calculated order, spins are opposed in 1/3 of the Ni–Ni pairs at 2.87 Å. The real crystal's pattern can be another.", "It isn't an altermagnet, since a translation takes one spin's atoms to the other's, which makes the two spins' bands the same at every k-point. None of the orders that were searched is one."]}}